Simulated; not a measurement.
{"series": "β-Hydride elimination from nPr in Al(nPr)Z2, in the gas", "what_changes": "the ligand Z, which stays", "about": "These values are gathered from the members' own records, and the series may have further members that aren't given here. A pair of members is compared in the methods that have both. The methods disagree on it if two put it in opposite orders, each by more than any stated margin, and it's otherwise too close to tell if one is within that margin. Signs are counted likewise. A percentage is null where the mean size is within the margin. Agreement between methods doesn't show that they're right.", "quantities": [{"quantity": "the reaction's enthalpy at 298 K, in kJ/mol", "methods_and_checks": ["Single points, in Gaussian bases, on PBE0-D3(BJ) structures, with shared vibrational and spin–orbit terms. CCSD(T) is in a triple-zeta basis, with MP2's correction to quadruple zeta. A member may never have been made. The check that follows covers only the members that are marked as within it. On 16 measured enthalpies of reductive elimination (of H2, CH4, SiH4 or a halogen, mostly from groups 13 and 14), ωB97M-V is off by a mean of 11 kJ/mol (3.7%), and passes the marks that were set beforehand."], "members": [{"member": "AlH2(nPr) (Z = H)", "ωB97M-V": 111.2, "PBE0-D3(BJ)": 122.6, "r²SCAN-D4": 114.9, "ωB97M(2)": 110.4, "CCSD(T)": 106.0}, {"member": "AlMe2(nPr) (Z = Me)", "ωB97M-V": 111.3, "PBE0-D3(BJ)": 122.1, "r²SCAN-D4": 114.4, "ωB97M(2)": 110.7, "CCSD(T)": 107.0}, {"member": "Al(nPr)3 (Z = nPr, propyl)", "ωB97M-V": 114.2, "PBE0-D3(BJ)": 124.3, "r²SCAN-D4": 116.4, "ωB97M(2)": 112.7, "CCSD(T)": 108.8}, {"member": "Al(nPr)Cl2 (Z = Cl)", "ωB97M-V": 121.9, "PBE0-D3(BJ)": 133.7, "r²SCAN-D4": 125.0, "ωB97M(2)": 121.5, "CCSD(T)": 116.1}], "agreement": {"margin": 4.0, "all methods": {"on_each_member's_sign": {"agree": 4, "disagree": 0}, "on_each_pair's_order": {"agree": 3, "disagree": 0, "too_close_to_tell": 3}}, "PBE0-D3(BJ) against ωB97M-V": {"on_each_member's_sign": {"agree": 4, "disagree": 0}, "on_each_pair's_order": {"agree": 3, "disagree": 0, "too_close_to_tell": 3}, "mean_difference": 11.0, "mean_absolute_difference_as_percent_of_the_mean_size": 9.6, "mean_absolute_difference_in_changes_between_members_as_percent_of_their_mean_size": 16.3}, "r²SCAN-D4 against ωB97M-V": {"on_each_member's_sign": {"agree": 4, "disagree": 0}, "on_each_pair's_order": {"agree": 3, "disagree": 0, "too_close_to_tell": 3}, "mean_difference": 3.03, "mean_absolute_difference_as_percent_of_the_mean_size": 2.6, "mean_absolute_difference_in_changes_between_members_as_percent_of_their_mean_size": 12.9}, "ωB97M(2) against ωB97M-V": {"on_each_member's_sign": {"agree": 4, "disagree": 0}, "on_each_pair's_order": {"agree": 3, "disagree": 0, "too_close_to_tell": 3}, "mean_difference": -0.825, "mean_absolute_difference_as_percent_of_the_mean_size": 0.7, "mean_absolute_difference_in_changes_between_members_as_percent_of_their_mean_size": 10.0}, "CCSD(T) against ωB97M-V": {"on_each_member's_sign": {"agree": 4, "disagree": 0}, "on_each_pair's_order": {"agree": 3, "disagree": 0, "too_close_to_tell": 3}, "mean_difference": -5.18, "mean_absolute_difference_as_percent_of_the_mean_size": 4.5, "mean_absolute_difference_in_changes_between_members_as_percent_of_their_mean_size": 13.4}}}, {"quantity": "the saddle point's enthalpy over the separate reactants at 298 K, in kJ/mol", "methods_and_checks": ["Single points, in Gaussian bases, on PBE0-D3(BJ) structures, with shared vibrational and spin–orbit terms. CCSD(T) is in a triple-zeta basis, with MP2's correction to quadruple zeta. A member may never have been made. The check that follows covers only the members that are marked as within it. A check on 9 measured activation energies (of β-hydride elimination from alkyls of B, Al and Ga, and of the decay of SiH4, Si2H6 and GeH4) missed its marks, as only 5 gave a saddle in PBE0. With ωB97M-V added for such saddles, 9 of the same cases give one, and ωB97M-V is off by a mean of 10 kJ/mol (6.3%), and most on Si2H6, whose saddle lies under its products. Its changes between like molecules are 83% off, and too few are clear for a verdict."], "members": [{"member": "AlH2(nPr) (Z = H)", "note": "It's within the check. In enthalpy the saddle lies below the separate products, so parting those takes more than this barrier.", "ωB97M-V": 105.4, "PBE0-D3(BJ)": 97.4, "r²SCAN-D4": 84.4, "ωB97M(2)": 110.1, "CCSD(T)": 109.3}, {"member": "AlMe2(nPr) (Z = Me)", "note": "It's within the check.", "ωB97M-V": 116.6, "PBE0-D3(BJ)": 109.4, "r²SCAN-D4": 97.3, "ωB97M(2)": 120.4, "CCSD(T)": 119.5}, {"member": "Al(nPr)3 (Z = nPr, propyl)", "note": "It's within the check.", "ωB97M-V": 118.3, "PBE0-D3(BJ)": 110.8, "r²SCAN-D4": 97.9, "ωB97M(2)": 120.8, "CCSD(T)": 119.5}, {"member": "Al(nPr)Cl2 (Z = Cl)", "note": "It's within the check.", "ωB97M-V": 135.9, "PBE0-D3(BJ)": 129.1, "r²SCAN-D4": 117.7, "ωB97M(2)": 140.4, "CCSD(T)": 139.7}], "agreement": {"margin": 4.0, "all methods": {"on_each_member's_sign": {"agree": 4, "disagree": 0}, "on_each_pair's_order": {"agree": 5, "disagree": 0, "too_close_to_tell": 1}}, "PBE0-D3(BJ) against ωB97M-V": {"on_each_member's_sign": {"agree": 4, "disagree": 0}, "on_each_pair's_order": {"agree": 5, "disagree": 0, "too_close_to_tell": 1}, "mean_difference": -7.38, "mean_absolute_difference_as_percent_of_the_mean_size": 6.2, "mean_absolute_difference_in_changes_between_members_as_percent_of_their_mean_size": 4.2}, "r²SCAN-D4 against ωB97M-V": {"on_each_member's_sign": {"agree": 4, "disagree": 0}, "on_each_pair's_order": {"agree": 5, "disagree": 0, "too_close_to_tell": 1}, "mean_difference": -19.7, "mean_absolute_difference_as_percent_of_the_mean_size": 16.6, "mean_absolute_difference_in_changes_between_members_as_percent_of_their_mean_size": 10.2}, "ωB97M(2) against ωB97M-V": {"on_each_member's_sign": {"agree": 4, "disagree": 0}, "on_each_pair's_order": {"agree": 5, "disagree": 0, "too_close_to_tell": 1}, "mean_difference": 3.88, "mean_absolute_difference_as_percent_of_the_mean_size": 3.3, "mean_absolute_difference_in_changes_between_members_as_percent_of_their_mean_size": 7.8}, "CCSD(T) against ωB97M-V": {"on_each_member's_sign": {"agree": 4, "disagree": 0}, "on_each_pair's_order": {"agree": 5, "disagree": 0, "too_close_to_tell": 1}, "mean_difference": 2.95, "mean_absolute_difference_as_percent_of_the_mean_size": 2.5, "mean_absolute_difference_in_changes_between_members_as_percent_of_their_mean_size": 9.7}}}]}